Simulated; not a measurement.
{"formula": "Cu2HgSiS4", "space_group": "Pmn2_1", "property": "Bader charges", "method": {"name": "r²SCAN, with Bader's analysis of the density", "program": "our DFT code", "known_error": "In our tests on over 100 crystals, our DFT code's and VASP's mean charges of an element differed by 0.01 e in the median, and by about 0.3 e at most, in perchlorates, where our DFT code's match a calculation with all the electrons."}, "notes": ["A Bader charge is not an oxidation state: in a salt it's usually smaller, and in an alloy it also counts how the atoms share the space.", "Our own script averages the atoms' charges, and gives any maximum of the density on a bond between two like atoms of a non-metal or metalloid to those atoms.", "The values leave out spin–orbit coupling.", "The remaining notes are on the crystal's structure and ground state.", "r²SCAN puts Cu's and Ag's filled d levels too high, so such a compound's gap is typically 0.6 to 1.1 eV too narrow, and can close."], "values": {"mean_charges_e": {"Cu": 0.55, "Hg": 0.61, "Si": 2.62, "S": -1.08}, "mean_basin_volumes_Å3": {"Cu": 13.8, "Hg": 23.1, "Si": 6.1, "S": 24.2}}, "structure": {"cell": {"a": 7.611, "b": 6.447, "c": 6.267}, "sites": [["Cu", "4b", 0.2489, 0.1734, 0], ["Hg", "2a", 0, 0.3479, 0.4949], ["Si", "2a", 0, 0.6812, 0.0056], ["S", "2a", 0, 0.3575, 0.0894], ["S", "2a", 0, 0.7117, 0.6648], ["S", "4b", 0.2228, 0.8407, 0.1362]], "relaxed_in": "r²SCAN", "starting_structure": "a calculated one from the Materials Project"}, "ground_state": {"method": "r²SCAN", "program": "our DFT code", "energy_above_hull_meV_per_atom": 0, "magnetic_order": "none"}, "run_times": {"this_property": ["Our DFT code, r²SCAN single point with Bader charges (16 atoms, 120 k-points): 32 s on 4 vCPUs (AMD EPYC)."]}}